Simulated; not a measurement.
{"material": "amorphous Ta₀.₈Sc₀.₂O₁.₉₇N₀.₂₂ on 4H-SiC", "family": "amorphous insulators on GaN and silicon carbide", "design": {"channel": "4H-SiC", "host": "Ta", "guest": "Sc", "share": 0.2, "nitrogen": 0.1}, "what": "one periodic stack of amorphous Ta₀.₈Sc₀.₂O₁.₉₇N₀.₂₂ and 4H-SiC(0001), with two interfaces", "formula": "Sc6Ta24C120H24N8O69Si120", "method": "Quenched from the melt with the learned potential PET-MAD, and partly relaxed in r²SCAN with the channel's inner planes held. The barriers use this stack's line-up, HSE06 edges for the channel, and dielectric-dependent PBE0 edges for the vibrating glass. The channel is two mirrored halves, whose backs are capped with hydrogen and face each other across a gap.", "check_against_measurements": {"summary": "Barriers for holes were compared with 18 photoemission values from three groups, mostly of simple oxides on GaN. A change of insulator within one group's values was 0.63 eV off, against 1.03 eV for predicting no change, but among the metal oxides alone it was hardly better than predicting no change. Barriers for electrons failed the same check (1.6 eV off, no better than no change), and oxynitrides, the interface's own dipole and the other properties are unchecked.", "properties": {"barrier for holes": {"bar": "missed, with an error in a change of 0.63 eV, where 0.5 was allowed and predicting no change gives 1.03", "least_change_taken_as_resolved": "0.65 eV"}}, "failed": {"barrier for electrons": "an error in a change of 1.63 eV, against a bar of 0.50 and 1.60 for predicting no change"}}, "known_limit": "Against 12 measured cases on GaN and SiC, ten of this method's conduction edges were within about 0.8 eV, as often high as low. MgO's was about 3 eV too low, and that of an oxide of Al and Ti 1.5 eV too high. So a change in the barrier for electrons between insulators was no better than predicting none.", "caveats": ["By our own rule, a cell is partly crystallised if its cations' strongest Bragg peak is over half a perfect crystal's. Glassy ones have 0.15 to 0.4 of it, and some lie between.", "The hybrid's gaps of these glasses can miss those of real films by about 2 eV either way. Silica's is 9.9 eV against a measured 8.9 (Afanas'ev and Stesmans, 2000), and MgO's barriers on GaN are 2.3 eV for holes and 0.1 for electrons, against a measured 1.2 and 2.8 (Supardan and colleagues, 2019)."], "quench_ps": 13.8, "partly_crystallised": false, "strongest_bragg_peak_of_the_cations": 0.298, "barriers_ev": {"electrons": 0.189, "holes": 1.505}, "r2scan_gap_at_one_k_point_ev": 2.74, "largest_force_left_ev_angstrom": 0.065, "structure_from_learned_potential": {"lattice_angstrom": [[9.228, 5.328, 0.0], [-9.228, 5.328, 0.0], [0.0, 0.0, 48.1]], "sites_fractional": [["Si", 0.003, 0.5064, 0.569], ["Si", 0.168, 0.8421, 0.5707], ["Si", 0.0059, 0.0096, 0.5691], ["Si", 0.1713, 0.3384, 0.5709], ["Si", 0.3306, 0.6699, 0.5682], ["Si", 0.3395, 0.1714, 0.5707], ["Si", 0.5056, 0.5047, 0.5697], ["Si", 0.663, 0.8351, 0.5696], ["Si", 0.4979, 0.9972, 0.569], ["Si", 0.6722, 0.3411, 0.5703], ["Si", 0.8411, 0.681, 0.5691], ["Si", 0.8322, 0.1721, 0.5724], ["C", 0.1667, 0.6734, 0.5562], ["C", 0.3355, 0.0043, 0.5566], ["C", 0.1732, 0.1736, 0.5569], ["C", 0.3367, 0.5043, 0.5571], ["C", 0.4989, 0.8339, 0.5554], ["C", 0.5041, 0.3375, 0.557], ["C", 0.6698, 0.672, 0.5566], ["C", 0.8335, 0.0052, 0.5583], ["C", 0.667, 0.1699, 0.558], ["C", 0.8365, 0.5083, 0.5569], ["C", 0.0047, 0.8429, 0.556], ["C", 0.0006, 0.3355, 0.5577], ["Si", 0.1665, 0.6682, 0.5172], ["Si", 0.3334, 0.0006, 0.5175], ["Si", 0.1681, 0.1679, 0.5176], ["Si", 0.3337, 0.5003, 0.5176], ["Si", 0.4996, 0.8332, 0.5168], ["Si", 0.5005, 0.3336, 0.5176], ["Si", 0.6671, 0.6675, 0.5174], ["Si", 0.8332, 0.0013, 0.5181], ["Si", 0.6669, 0.1673, 0.518], ["Si", 0.8337, 0.5014, 0.5175], ["Si", 0.001, 0.835, 0.5172], ["Si", 0.9998, 0.333, 0.518], ["C", 0.1667, 0.5, 0.5044], ["C", 0.3333, 0.8333, 0.5044], ["C", 0.1667, 1.0, 0.5044], ["C", 0.3333, 0.3333, 0.5044], ["C", 0.5, 0.6667, 0.5044], ["C", 0.5, 0.1667, 0.5044], ["C", 0.6667, 0.5, 0.5044], ["C", 0.8333, 0.8333, 0.5044], ["C", 0.6667, 1.0, 0.5044], ["C", 0.8333, 0.3333, 0.5044], ["C", 0.0, 0.6667, 0.5044], ["C", 0.0, 0.1667, 0.5044], ["Si", 0.1667, 0.5, 0.465], ["Si", 0.3333, 0.8333, 0.465], ["Si", 0.1667, 1.0, 0.465], ["Si", 0.3333, 0.3333, 0.465], ["Si", 0.5, 0.6667, 0.465], ["Si", 0.5, 0.1667, 0.465], ["Si", 0.6667, 0.5, 0.465], ["Si", 0.8333, 0.8333, 0.465], ["Si", 0.6667, 1.0, 0.465], ["Si", 0.8333, 0.3333, 0.465], ["Si", 0.0, 0.6667, 0.465], ["Si", 0.0, 0.1667, 0.465], ["C", 0.1667, 0.6667, 0.4519], ["C", 0.3333, 0.0, 0.4519], ["C", 0.1667, 0.1667, 0.4519], ["C", 0.3333, 0.5, 0.4519], ["C", 0.5, 0.8333, 0.4519], ["C", 0.5, 0.3333, 0.4519], ["C", 0.6667, 0.6667, 0.4519], ["C", 0.8333, 0.0, 0.4519], ["C", 0.6667, 0.1667, 0.4519], ["C", 0.8333, 0.5, 0.4519], ["C", 0.0, 0.8333, 0.4519], ["C", 0.0, 0.3333, 0.4519], ["Si", 0.1667, 0.6667, 0.4127], ["Si", 0.3333, 0.0, 0.4127], ["Si", 0.1667, 0.1667, 0.4127], ["Si", 0.3333, 0.5, 0.4127], ["Si", 0.5, 0.8333, 0.4127], ["Si", 0.5, 0.3333, 0.4127], ["Si", 0.6667, 0.6667, 0.4127], ["Si", 0.8333, 0.0, 0.4127], ["Si", 0.6667, 0.1667, 0.4127], ["Si", 0.8333, 0.5, 0.4127], ["Si", 0.0, 0.8333, 0.4127], ["Si", 0.0, 0.3333, 0.4127], ["C", 1.0, 0.5, 0.3997], ["C", 0.1667, 0.8333, 0.3997], ["C", 0.0, 0.0, 0.3997], ["C", 0.1667, 0.3333, 0.3997], ["C", 0.3333, 0.6667, 0.3997], ["C", 0.3333, 0.1667, 0.3997], ["C", 0.5, 0.5, 0.3997], ["C", 0.6667, 0.8333, 0.3997], ["C", 0.5, 1.0, 0.3997], ["C", 0.6667, 0.3333, 0.3997], ["C", 0.8333, 0.6667, 0.3997], ["C", 0.8333, 0.1667, 0.3997], ["Si", 1.0, 0.5, 0.3604], ["Si", 0.1667, 0.8333, 0.3604], ["Si", 0.0, 0.0, 0.3604], ["Si", 0.1667, 0.3333, 0.3604], ["Si", 0.3333, 0.6667, 0.3604], ["Si", 0.3333, 0.1667, 0.3604], ["Si", 0.5, 0.5, 0.3604], ["Si", 0.6667, 0.8333, 0.3604], ["Si", 0.5, 1.0, 0.3604], ["Si", 0.6667, 0.3333, 0.3604], ["Si", 0.8333, 0.6667, 0.3604], ["Si", 0.8333, 0.1667, 0.3604], ["C", 0.1667, 0.6667, 0.3472], ["C", 0.3333, 0.0, 0.3472], ["C", 0.1667, 0.1667, 0.3472], ["C", 0.3333, 0.5, 0.3472], ["C", 0.5, 0.8333, 0.3472], ["C", 0.5, 0.3333, 0.3472], ["C", 0.6667, 0.6667, 0.3472], ["C", 0.8333, 0.0, 0.3472], ["C", 0.6667, 0.1667, 0.3472], ["C", 0.8333, 0.5, 0.3472], ["C", 0.0, 0.8333, 0.3472], ["C", 0.0, 0.3333, 0.3472], ["H", 0.1667, 0.6667, 0.325], ["H", 0.3333, 0.0, 0.325], ["H", 0.1667, 0.1667, 0.325], ["H", 0.3333, 0.5, 0.325], ["H", 0.5, 0.8333, 0.325], ["H", 0.5, 0.3333, 0.325], ["H", 0.6667, 0.6667, 0.325], ["H", 0.8333, 0.0, 0.325], ["H", 0.6667, 0.1667, 0.325], ["H", 0.8333, 0.5, 0.325], ["H", 0.0, 0.8333, 0.325], ["H", 0.0, 0.3333, 0.325], ["Si", 0.0019, 0.4997, 0.9989], ["Si", 0.1677, 0.8405, 0.9988], ["Si", 0.9947, 0.9999, 0.9991], ["Si", 0.1636, 0.332, 0.0003], ["Si", 0.3326, 0.6691, 0.0002], ["Si", 0.3387, 0.1694, 0.0007], ["Si", 0.5012, 0.5042, 0.0], ["Si", 0.6637, 0.8352, 0.0004], ["Si", 0.4975, 0.9988, 1.0], ["Si", 0.6679, 0.3352, 0.0012], ["Si", 0.829, 0.6682, 0.9992], ["Si", 0.8339, 0.1674, 0.9995], ["C", 0.1654, 0.6702, 0.0118], ["C", 0.3337, 0.0013, 0.0136], ["C", 0.1667, 0.1655, 0.012], ["C", 0.3317, 0.5004, 0.0124], ["C", 0.4983, 0.8343, 0.0137], ["C", 0.5021, 0.3376, 0.0133], ["C", 0.6657, 0.6695, 0.0136], ["C", 0.8313, 0.0013, 0.0133], ["C", 0.6661, 0.1666, 0.0124], ["C", 0.8354, 0.5031, 0.0121], ["C", 0.9984, 0.8344, 0.0118], ["C", 0.9983, 0.3335, 0.0135], ["Si", 0.1663, 0.6675, 0.0518], ["Si", 0.3332, 0.9998, 0.0525], ["Si", 0.1663, 0.166, 0.0519], ["Si", 0.3331, 0.5002, 0.0521], ["Si", 0.4998, 0.8335, 0.0525], ["Si", 0.5004, 0.3342, 0.0525], ["Si", 0.6666, 0.6674, 0.0524], ["Si", 0.833, 0.0003, 0.0523], ["Si", 0.6666, 0.1663, 0.0521], ["Si", 0.8341, 0.5009, 0.052], ["Si", 0.9997, 0.8335, 0.0517], ["Si", 0.9994, 0.3333, 0.0523], ["C", 0.1667, 0.5, 0.0653], ["C", 0.3333, 0.8333, 0.0653], ["C", 0.1667, 1.0, 0.0653], ["C", 0.3333, 0.3333, 0.0653], ["C", 0.5, 0.6667, 0.0653], ["C", 0.5, 0.1667, 0.0653], ["C", 0.6667, 0.5, 0.0653], ["C", 0.8333, 0.8333, 0.0653], ["C", 0.6667, 1.0, 0.0653], ["C", 0.8333, 0.3333, 0.0653], ["C", 0.0, 0.6667, 0.0653], ["C", 0.0, 0.1667, 0.0653], ["Si", 0.1667, 0.5, 0.1047], ["Si", 0.3333, 0.8333, 0.1047], ["Si", 0.1667, 1.0, 0.1047], ["Si", 0.3333, 0.3333, 0.1047], ["Si", 0.5, 0.6667, 0.1047], ["Si", 0.5, 0.1667, 0.1047], ["Si", 0.6667, 0.5, 0.1047], ["Si", 0.8333, 0.8333, 0.1047], ["Si", 0.6667, 1.0, 0.1047], ["Si", 0.8333, 0.3333, 0.1047], ["Si", 0.0, 0.6667, 0.1047], ["Si", 0.0, 0.1667, 0.1047], ["C", 0.1667, 0.6667, 0.1178], ["C", 0.3333, 0.0, 0.1178], ["C", 0.1667, 0.1667, 0.1178], ["C", 0.3333, 0.5, 0.1178], ["C", 0.5, 0.8333, 0.1178], ["C", 0.5, 0.3333, 0.1178], ["C", 0.6667, 0.6667, 0.1178], ["C", 0.8333, 0.0, 0.1178], ["C", 0.6667, 0.1667, 0.1178], ["C", 0.8333, 0.5, 0.1178], ["C", 0.0, 0.8333, 0.1178], ["C", 0.0, 0.3333, 0.1178], ["Si", 0.1667, 0.6667, 0.1571], ["Si", 0.3333, 0.0, 0.1571], ["Si", 0.1667, 0.1667, 0.1571], ["Si", 0.3333, 0.5, 0.1571], ["Si", 0.5, 0.8333, 0.1571], ["Si", 0.5, 0.3333, 0.1571], ["Si", 0.6667, 0.6667, 0.1571], ["Si", 0.8333, 0.0, 0.1571], ["Si", 0.6667, 0.1667, 0.1571], ["Si", 0.8333, 0.5, 0.1571], ["Si", 0.0, 0.8333, 0.1571], ["Si", 0.0, 0.3333, 0.1571], ["C", 1.0, 0.5, 0.17], ["C", 0.1667, 0.8333, 0.17], ["C", 0.0, 0.0, 0.17], ["C", 0.1667, 0.3333, 0.17], ["C", 0.3333, 0.6667, 0.17], ["C", 0.3333, 0.1667, 0.17], ["C", 0.5, 0.5, 0.17], ["C", 0.6667, 0.8333, 0.17], ["C", 0.5, 1.0, 0.17], ["C", 0.6667, 0.3333, 0.17], ["C", 0.8333, 0.6667, 0.17], ["C", 0.8333, 0.1667, 0.17], ["Si", 1.0, 0.5, 0.2094], ["Si", 0.1667, 0.8333, 0.2094], ["Si", 0.0, 0.0, 0.2094], ["Si", 0.1667, 0.3333, 0.2094], ["Si", 0.3333, 0.6667, 0.2094], ["Si", 0.3333, 0.1667, 0.2094], ["Si", 0.5, 0.5, 0.2094], ["Si", 0.6667, 0.8333, 0.2094], ["Si", 0.5, 1.0, 0.2094], ["Si", 0.6667, 0.3333, 0.2094], ["Si", 0.8333, 0.6667, 0.2094], ["Si", 0.8333, 0.1667, 0.2094], ["C", 0.1667, 0.6667, 0.2225], ["C", 0.3333, 0.0, 0.2225], ["C", 0.1667, 0.1667, 0.2225], ["C", 0.3333, 0.5, 0.2225], ["C", 0.5, 0.8333, 0.2225], ["C", 0.5, 0.3333, 0.2225], ["C", 0.6667, 0.6667, 0.2225], ["C", 0.8333, 0.0, 0.2225], ["C", 0.6667, 0.1667, 0.2225], ["C", 0.8333, 0.5, 0.2225], ["C", 0.0, 0.8333, 0.2225], ["C", 0.0, 0.3333, 0.2225], ["H", 0.1667, 0.6667, 0.2447], ["H", 0.3333, 0.0, 0.2447], ["H", 0.1667, 0.1667, 0.2447], ["H", 0.3333, 0.5, 0.2447], ["H", 0.5, 0.8333, 0.2447], ["H", 0.5, 0.3333, 0.2447], ["H", 0.6667, 0.6667, 0.2447], ["H", 0.8333, 0.0, 0.2447], ["H", 0.6667, 0.1667, 0.2447], ["H", 0.8333, 0.5, 0.2447], ["H", 0.0, 0.8333, 0.2447], ["H", 0.0, 0.3333, 0.2447], ["O", 0.1114, 0.6392, 0.6543], ["Ta", 0.3168, 0.0211, 0.94], ["Ta", 0.6701, 0.7326, 0.7536], ["O", 0.0097, 0.4851, 0.9651], ["Ta", 0.2287, 0.0629, 0.8504], ["O", 0.6319, 0.824, 0.603], ["O", 0.9961, 0.3391, 0.6467], ["O", 0.8446, 0.8588, 0.7697], ["N", 0.7047, 0.3826, 0.7158], ["Ta", 0.6851, 0.3371, 0.9289], ["N", 0.3742, 0.5454, 0.8269], ["O", 0.9629, 0.1558, 0.9191], ["O", 0.6963, 0.3613, 0.6043], ["O", 0.6612, 0.6777, 0.715], ["O", 0.0911, 0.3082, 0.8636], ["Ta", 0.026, 0.3471, 0.9396], ["O", 0.3957, 0.7137, 0.7059], ["Ta", 0.1441, 0.5317, 0.6321], ["O", 0.467, 0.8207, 0.8709], ["O", 0.6077, 0.8267, 0.6588], ["N", 0.1792, 0.3384, 0.6064], ["Ta", 0.8057, 0.5133, 0.7467], ["O", 0.6331, 0.894, 0.7428], ["Ta", 0.7205, 0.2163, 0.7104], ["O", 0.8219, 0.1789, 0.6073], ["O", 0.014, 0.5151, 0.6027], ["O", 0.4853, 0.9862, 0.9658], ["O", 0.9079, 0.66, 0.7227], ["O", 0.5463, 0.1605, 0.642], ["Sc", 0.3819, 0.4114, 0.6364], ["O", 0.5048, 0.6734, 0.9217], ["Ta", 0.4789, 0.8159, 0.94], ["O", 0.0158, 0.0227, 0.6032], ["O", 0.2055, 0.2574, 0.6568], ["O", 0.2072, 0.9996, 0.769], ["O", 0.1813, 0.8733, 0.9647], ["Sc", 0.0484, 0.0213, 0.7831], ["O", 0.3162, 0.6683, 0.6026], ["O", 0.5281, 0.1623, 0.9159], ["O", 0.9108, 0.4614, 0.7698], ["O", 0.3629, 0.0237, 0.8696], ["Ta", 0.8248, 0.9855, 0.9391], ["Ta", 0.3347, 0.0039, 0.6292], ["N", 0.4883, 0.0647, 0.801], ["Ta", 0.6552, 0.0784, 0.8184], ["O", 0.967, 0.9944, 0.9654], ["Ta", 0.5229, 0.0104, 0.8849], ["Ta", 0.6561, 0.6468, 0.9391], ["O", 0.179, 0.9184, 0.8217], ["O", 0.3563, 0.1705, 0.605], ["O", 0.1467, 0.325, 0.9668], ["O", 0.1845, 0.9791, 0.6535], ["Ta", 0.2167, 0.3418, 0.836], ["O", 0.3273, 0.8398, 0.7551], ["Ta", 0.9852, 0.3172, 0.7713], ["Sc", 0.7083, 0.5431, 0.6288], ["N", 0.6549, 0.1195, 0.857], ["Ta", 0.0036, 0.8727, 0.6334], ["O", 0.1716, 0.4115, 0.9149], ["Ta", 0.5273, 0.7275, 0.8446], ["Sc", 0.5189, 0.6538, 0.6825], ["O", 0.5289, 0.0559, 0.7131], ["Ta", 0.7429, 0.2645, 0.638], ["O", 0.9464, 0.0005, 0.6498], ["O", 0.4789, 0.6557, 0.7717], ["O", 0.4803, 0.9668, 0.6027], ["O", 0.6728, 0.3345, 0.9668], ["O", 0.653, 0.6936, 0.8603], ["N", 0.5688, 0.5132, 0.6617], ["O", 0.3159, 0.2704, 0.8619], ["O", 0.7658, 0.1902, 0.6744], ["N", 0.1685, 0.8661, 0.6061], ["O", 0.0376, 0.1784, 0.7653], ["Ta", 0.2958, 0.5805, 0.7901], ["O", 0.8253, 0.2043, 0.7983], ["O", 0.3625, 0.8819, 0.9193], ["O", 0.8549, 0.71, 0.6031], ["O", 0.384, 0.8774, 0.6493], ["O", 0.68, 0.5611, 0.7654], ["O", 0.2705, 0.7285, 0.8029], ["O", 0.5158, 0.5169, 0.9662], ["O", 0.3424, 0.6837, 0.9663], ["Ta", 0.4617, 0.8694, 0.7286], ["N", 0.6554, 0.8371, 0.9643], ["O", 0.5231, 0.5034, 0.6036], ["O", 0.0763, 0.0192, 0.8718], ["O", 0.1188, 0.3894, 0.8059], ["O", 0.8557, 0.2352, 0.7365], ["O", 0.3553, 0.5908, 0.6473], ["O", 0.8042, 0.8235, 0.9204], ["O", 0.3631, 0.1697, 0.9671], ["O", 0.8058, 0.6646, 0.9655], ["O", 0.6469, 0.9789, 0.9175], ["Sc", 0.1502, 0.218, 0.896], ["O", 0.858, 0.3544, 0.9189], ["O", 0.6271, 0.8862, 0.8186], ["Ta", 0.2994, 0.9234, 0.7907], ["Ta", 0.0488, 0.1972, 0.6343], ["O", 0.842, 0.1658, 0.965], ["O", 0.8739, 0.7166, 0.6556], ["O", 0.17, 0.4875, 0.7593], ["O", 0.1674, 0.1583, 0.8178], ["Sc", 0.7626, 0.5749, 0.6879], ["Ta", 0.484, 0.8006, 0.6301], ["O", 0.6649, 0.4948, 0.9179], ["O", 0.7856, 0.4388, 0.6546], ["O", 0.2269, 0.0897, 0.9183]]}, "structure_after_r2scan": {"lattice_angstrom": [[9.228, 5.328, 0.0], [-9.228, 5.328, 0.0], [0.0, 0.0, 48.1]], "sites_fractional": [["Si", 0.0025, 0.5027, 0.5693], ["Si", 0.1671, 0.8384, 0.5705], ["Si", 0.0047, 0.0054, 0.5692], ["Si", 0.1703, 0.3341, 0.5708], ["Si", 0.3301, 0.6664, 0.5684], ["Si", 0.3381, 0.1681, 0.5709], ["Si", 0.5058, 0.5021, 0.5695], ["Si", 0.6622, 0.8324, 0.5698], ["Si", 0.4971, 0.9944, 0.5691], ["Si", 0.6704, 0.3368, 0.5697], ["Si", 0.84, 0.6774, 0.5689], ["Si", 0.8312, 0.1688, 0.5717], ["C", 0.1661, 0.67, 0.5564], ["C", 0.335, 0.0019, 0.5567], ["C", 0.1717, 0.1697, 0.5569], ["C", 0.3362, 0.5014, 0.5572], ["C", 0.4982, 0.8313, 0.5556], ["C", 0.5026, 0.3343, 0.5569], ["C", 0.6695, 0.67, 0.5566], ["C", 0.8329, 0.0021, 0.5584], ["C", 0.6658, 0.1665, 0.5577], ["C", 0.836, 0.5052, 0.5571], ["C", 0.0036, 0.8395, 0.5559], ["C", 0.0003, 0.3331, 0.5576], ["Si", 0.1664, 0.6676, 0.5173], ["Si", 0.3334, 0.0004, 0.5176], ["Si", 0.168, 0.1673, 0.5177], ["Si", 0.3337, 0.4998, 0.5177], ["Si", 0.4994, 0.8326, 0.5169], ["Si", 0.5001, 0.3329, 0.5176], ["Si", 0.667, 0.6673, 0.5174], ["Si", 0.8331, 0.0006, 0.5181], ["Si", 0.6664, 0.1665, 0.5178], ["Si", 0.8338, 0.501, 0.5175], ["Si", 0.0009, 0.8344, 0.5171], ["Si", 0.9998, 0.3326, 0.518], ["C", 0.1667, 0.5, 0.5044], ["C", 0.3333, 0.8333, 0.5044], ["C", 0.1667, 1.0, 0.5044], ["C", 0.3333, 0.3333, 0.5044], ["C", 0.5, 0.6667, 0.5044], ["C", 0.5, 0.1667, 0.5044], ["C", 0.6667, 0.5, 0.5044], ["C", 0.8333, 0.8333, 0.5044], ["C", 0.6667, 1.0, 0.5044], ["C", 0.8333, 0.3333, 0.5044], ["C", 0.0, 0.6667, 0.5044], ["C", 0.0, 0.1667, 0.5044], ["Si", 0.1667, 0.5, 0.465], ["Si", 0.3333, 0.8333, 0.465], ["Si", 0.1667, 1.0, 0.465], ["Si", 0.3333, 0.3333, 0.465], ["Si", 0.5, 0.6667, 0.465], ["Si", 0.5, 0.1667, 0.465], ["Si", 0.6667, 0.5, 0.465], ["Si", 0.8333, 0.8333, 0.465], ["Si", 0.6667, 1.0, 0.465], ["Si", 0.8333, 0.3333, 0.465], ["Si", 0.0, 0.6667, 0.465], ["Si", 0.0, 0.1667, 0.465], ["C", 0.1667, 0.6667, 0.4519], ["C", 0.3333, 0.0, 0.4519], ["C", 0.1667, 0.1667, 0.4519], ["C", 0.3333, 0.5, 0.4519], ["C", 0.5, 0.8333, 0.4519], ["C", 0.5, 0.3333, 0.4519], ["C", 0.6667, 0.6667, 0.4519], ["C", 0.8333, 0.0, 0.4519], ["C", 0.6667, 0.1667, 0.4519], ["C", 0.8333, 0.5, 0.4519], ["C", 0.0, 0.8333, 0.4519], ["C", 0.0, 0.3333, 0.4519], ["Si", 0.1667, 0.6667, 0.4127], ["Si", 0.3333, 0.0, 0.4127], ["Si", 0.1667, 0.1667, 0.4127], ["Si", 0.3333, 0.5, 0.4127], ["Si", 0.5, 0.8333, 0.4127], ["Si", 0.5, 0.3333, 0.4127], ["Si", 0.6667, 0.6667, 0.4127], ["Si", 0.8333, 0.0, 0.4127], ["Si", 0.6667, 0.1667, 0.4127], ["Si", 0.8333, 0.5, 0.4127], ["Si", 0.0, 0.8333, 0.4127], ["Si", 0.0, 0.3333, 0.4127], ["C", 1.0, 0.5, 0.3997], ["C", 0.1667, 0.8333, 0.3997], ["C", 0.0, 0.0, 0.3997], ["C", 0.1667, 0.3333, 0.3997], ["C", 0.3333, 0.6667, 0.3997], ["C", 0.3333, 0.1667, 0.3997], ["C", 0.5, 0.5, 0.3997], ["C", 0.6667, 0.8333, 0.3997], ["C", 0.5, 1.0, 0.3997], ["C", 0.6667, 0.3333, 0.3997], ["C", 0.8333, 0.6667, 0.3997], ["C", 0.8333, 0.1667, 0.3997], ["Si", 1.0, 0.5, 0.3604], ["Si", 0.1667, 0.8333, 0.3604], ["Si", 0.0, 0.0, 0.3604], ["Si", 0.1667, 0.3333, 0.3604], ["Si", 0.3333, 0.6667, 0.3604], ["Si", 0.3333, 0.1667, 0.3604], ["Si", 0.5, 0.5, 0.3604], ["Si", 0.6667, 0.8333, 0.3604], ["Si", 0.5, 1.0, 0.3604], ["Si", 0.6667, 0.3333, 0.3604], ["Si", 0.8333, 0.6667, 0.3604], ["Si", 0.8333, 0.1667, 0.3604], ["C", 0.1667, 0.6667, 0.3472], ["C", 0.3333, 0.0, 0.3472], ["C", 0.1667, 0.1667, 0.3472], ["C", 0.3333, 0.5, 0.3472], ["C", 0.5, 0.8333, 0.3472], ["C", 0.5, 0.3333, 0.3472], ["C", 0.6667, 0.6667, 0.3472], ["C", 0.8333, 0.0, 0.3472], ["C", 0.6667, 0.1667, 0.3472], ["C", 0.8333, 0.5, 0.3472], ["C", 0.0, 0.8333, 0.3472], ["C", 0.0, 0.3333, 0.3472], ["H", 0.1667, 0.6667, 0.325], ["H", 0.3333, 0.0, 0.325], ["H", 0.1667, 0.1667, 0.325], ["H", 0.3333, 0.5, 0.325], ["H", 0.5, 0.8333, 0.325], ["H", 0.5, 0.3333, 0.325], ["H", 0.6667, 0.6667, 0.325], ["H", 0.8333, 0.0, 0.325], ["H", 0.6667, 0.1667, 0.325], ["H", 0.8333, 0.5, 0.325], ["H", 0.0, 0.8333, 0.325], ["H", 0.0, 0.3333, 0.325], ["Si", 0.0012, 0.4954, 0.9986], ["Si", 0.1662, 0.836, 0.9992], ["Si", 0.9934, 0.9956, 0.9994], ["Si", 0.1626, 0.3281, 0.0004], ["Si", 0.331, 0.6646, 0.0008], ["Si", 0.3374, 0.1652, 0.0005], ["Si", 0.4998, 0.4997, 0.0004], ["Si", 0.6622, 0.8308, 0.0007], ["Si", 0.496, 0.9948, 0.0001], ["Si", 0.6666, 0.3309, 0.0008], ["Si", 0.828, 0.664, 0.9994], ["Si", 0.833, 0.1637, 0.9995], ["C", 0.1639, 0.6663, 0.0118], ["C", 0.3324, 0.9979, 0.0137], ["C", 0.1659, 0.1621, 0.0119], ["C", 0.3307, 0.4966, 0.0126], ["C", 0.4971, 0.8308, 0.0138], ["C", 0.501, 0.3335, 0.0131], ["C", 0.6647, 0.6658, 0.0137], ["C", 0.8302, 0.9979, 0.0134], ["C", 0.665, 0.1631, 0.0123], ["C", 0.8344, 0.499, 0.0118], ["C", 0.9971, 0.8306, 0.0119], ["C", 0.9977, 0.3301, 0.0134], ["Si", 0.1658, 0.6667, 0.0518], ["Si", 0.333, 0.9992, 0.0525], ["Si", 0.1662, 0.1653, 0.0519], ["Si", 0.3329, 0.4994, 0.0522], ["Si", 0.4996, 0.833, 0.0526], ["Si", 0.5002, 0.3335, 0.0524], ["Si", 0.6664, 0.6667, 0.0525], ["Si", 0.8327, 0.9997, 0.0524], ["Si", 0.6664, 0.1657, 0.0521], ["Si", 0.834, 0.5, 0.0518], ["Si", 0.9994, 0.8328, 0.0518], ["Si", 0.9992, 0.3327, 0.0523], ["C", 0.1667, 0.5, 0.0653], ["C", 0.3333, 0.8333, 0.0653], ["C", 0.1667, 1.0, 0.0653], ["C", 0.3333, 0.3333, 0.0653], ["C", 0.5, 0.6667, 0.0653], ["C", 0.5, 0.1667, 0.0653], ["C", 0.6667, 0.5, 0.0653], ["C", 0.8333, 0.8333, 0.0653], ["C", 0.6667, 1.0, 0.0653], ["C", 0.8333, 0.3333, 0.0653], ["C", 0.0, 0.6667, 0.0653], ["C", 0.0, 0.1667, 0.0653], ["Si", 0.1667, 0.5, 0.1047], ["Si", 0.3333, 0.8333, 0.1047], ["Si", 0.1667, 1.0, 0.1047], ["Si", 0.3333, 0.3333, 0.1047], ["Si", 0.5, 0.6667, 0.1047], ["Si", 0.5, 0.1667, 0.1047], ["Si", 0.6667, 0.5, 0.1047], ["Si", 0.8333, 0.8333, 0.1047], ["Si", 0.6667, 1.0, 0.1047], ["Si", 0.8333, 0.3333, 0.1047], ["Si", 0.0, 0.6667, 0.1047], ["Si", 0.0, 0.1667, 0.1047], ["C", 0.1667, 0.6667, 0.1178], ["C", 0.3333, 0.0, 0.1178], ["C", 0.1667, 0.1667, 0.1178], ["C", 0.3333, 0.5, 0.1178], ["C", 0.5, 0.8333, 0.1178], ["C", 0.5, 0.3333, 0.1178], ["C", 0.6667, 0.6667, 0.1178], ["C", 0.8333, 0.0, 0.1178], ["C", 0.6667, 0.1667, 0.1178], ["C", 0.8333, 0.5, 0.1178], ["C", 0.0, 0.8333, 0.1178], ["C", 0.0, 0.3333, 0.1178], ["Si", 0.1667, 0.6667, 0.1571], ["Si", 0.3333, 0.0, 0.1571], ["Si", 0.1667, 0.1667, 0.1571], ["Si", 0.3333, 0.5, 0.1571], ["Si", 0.5, 0.8333, 0.1571], ["Si", 0.5, 0.3333, 0.1571], ["Si", 0.6667, 0.6667, 0.1571], ["Si", 0.8333, 0.0, 0.1571], ["Si", 0.6667, 0.1667, 0.1571], ["Si", 0.8333, 0.5, 0.1571], ["Si", 0.0, 0.8333, 0.1571], ["Si", 0.0, 0.3333, 0.1571], ["C", 1.0, 0.5, 0.17], ["C", 0.1667, 0.8333, 0.17], ["C", 0.0, 0.0, 0.17], ["C", 0.1667, 0.3333, 0.17], ["C", 0.3333, 0.6667, 0.17], ["C", 0.3333, 0.1667, 0.17], ["C", 0.5, 0.5, 0.17], ["C", 0.6667, 0.8333, 0.17], ["C", 0.5, 1.0, 0.17], ["C", 0.6667, 0.3333, 0.17], ["C", 0.8333, 0.6667, 0.17], ["C", 0.8333, 0.1667, 0.17], ["Si", 1.0, 0.5, 0.2094], ["Si", 0.1667, 0.8333, 0.2094], ["Si", 0.0, 0.0, 0.2094], ["Si", 0.1667, 0.3333, 0.2094], ["Si", 0.3333, 0.6667, 0.2094], ["Si", 0.3333, 0.1667, 0.2094], ["Si", 0.5, 0.5, 0.2094], ["Si", 0.6667, 0.8333, 0.2094], ["Si", 0.5, 1.0, 0.2094], ["Si", 0.6667, 0.3333, 0.2094], ["Si", 0.8333, 0.6667, 0.2094], ["Si", 0.8333, 0.1667, 0.2094], ["C", 0.1667, 0.6667, 0.2225], ["C", 0.3333, 0.0, 0.2225], ["C", 0.1667, 0.1667, 0.2225], ["C", 0.3333, 0.5, 0.2225], ["C", 0.5, 0.8333, 0.2225], ["C", 0.5, 0.3333, 0.2225], ["C", 0.6667, 0.6667, 0.2225], ["C", 0.8333, 0.0, 0.2225], ["C", 0.6667, 0.1667, 0.2225], ["C", 0.8333, 0.5, 0.2225], ["C", 0.0, 0.8333, 0.2225], ["C", 0.0, 0.3333, 0.2225], ["H", 0.1667, 0.6667, 0.2447], ["H", 0.3333, 0.0, 0.2447], ["H", 0.1667, 0.1667, 0.2447], ["H", 0.3333, 0.5, 0.2447], ["H", 0.5, 0.8333, 0.2447], ["H", 0.5, 0.3333, 0.2447], ["H", 0.6667, 0.6667, 0.2447], ["H", 0.8333, 0.0, 0.2447], ["H", 0.6667, 0.1667, 0.2447], ["H", 0.8333, 0.5, 0.2447], ["H", 0.0, 0.8333, 0.2447], ["H", 0.0, 0.3333, 0.2447], ["O", 0.1177, 0.6236, 0.6555], ["Ta", 0.3163, 0.0099, 0.9405], ["Ta", 0.6474, 0.6812, 0.7536], ["O", 0.0106, 0.4781, 0.9648], ["Ta", 0.2058, 0.0209, 0.8508], ["O", 0.6326, 0.8196, 0.6034], ["O", 0.0011, 0.3263, 0.6474], ["O", 0.8216, 0.8047, 0.7704], ["N", 0.6901, 0.3385, 0.7139], ["Ta", 0.6804, 0.3226, 0.9283], ["N", 0.3472, 0.5015, 0.8274], ["O", 0.9592, 0.142, 0.9193], ["O", 0.6905, 0.3507, 0.6039], ["O", 0.6464, 0.6398, 0.7149], ["O", 0.0718, 0.2702, 0.8634], ["Ta", 0.0232, 0.3361, 0.9397], ["O", 0.3803, 0.6704, 0.7062], ["Ta", 0.1437, 0.5169, 0.6318], ["O", 0.4459, 0.7891, 0.8721], ["O", 0.6002, 0.8045, 0.6598], ["N", 0.1756, 0.3299, 0.6064], ["Ta", 0.7827, 0.4627, 0.7461], ["O", 0.6075, 0.8434, 0.7452], ["Ta", 0.7079, 0.1734, 0.7076], ["O", 0.8188, 0.1722, 0.6067], ["O", 0.0122, 0.5071, 0.6033], ["O", 0.482, 0.9782, 0.9658], ["O", 0.8899, 0.6162, 0.7239], ["O", 0.5373, 0.1547, 0.6426], ["Sc", 0.381, 0.3858, 0.6343], ["O", 0.5009, 0.6599, 0.9223], ["Ta", 0.4749, 0.8025, 0.9404], ["O", 0.0158, 0.0152, 0.6035], ["O", 0.2057, 0.237, 0.6557], ["O", 0.1844, 0.9492, 0.7702], ["O", 0.1789, 0.8649, 0.965], ["Sc", 0.0246, 0.9717, 0.7829], ["O", 0.3149, 0.6614, 0.6029], ["O", 0.525, 0.1463, 0.9152], ["O", 0.8848, 0.4066, 0.7694], ["O", 0.3524, 0.9982, 0.8698], ["Ta", 0.8201, 0.9731, 0.9395], ["Ta", 0.3312, 0.9932, 0.6294], ["N", 0.4681, 0.0115, 0.8018], ["Ta", 0.6395, 0.0302, 0.8179], ["O", 0.9635, 0.9853, 0.9656], ["Ta", 0.5121, 0.9841, 0.8843], ["Ta", 0.6541, 0.634, 0.9391], ["O", 0.1619, 0.8705, 0.8235], ["O", 0.3525, 0.167, 0.6056], ["O", 0.1461, 0.3179, 0.9667], ["O", 0.1796, 0.9611, 0.654], ["Ta", 0.1927, 0.2973, 0.8353], ["O", 0.308, 0.7929, 0.7556], ["Ta", 0.962, 0.2649, 0.7688], ["Sc", 0.7098, 0.5326, 0.628], ["N", 0.6439, 0.0849, 0.8558], ["Ta", 0.9984, 0.8582, 0.6337], ["O", 0.1664, 0.3935, 0.9142], ["Ta", 0.4975, 0.6854, 0.846], ["Sc", 0.5086, 0.6237, 0.6813], ["O", 0.5207, 0.0124, 0.7125], ["Ta", 0.733, 0.2479, 0.6365], ["O", 0.9398, 0.9843, 0.6497], ["O", 0.4535, 0.5989, 0.7718], ["O", 0.4797, 0.9639, 0.6029], ["O", 0.6706, 0.3249, 0.9663], ["O", 0.6158, 0.6443, 0.8624], ["N", 0.5661, 0.4879, 0.661], ["O", 0.2961, 0.2308, 0.8608], ["O", 0.7562, 0.1604, 0.6711], ["N", 0.1668, 0.8598, 0.606], ["O", 0.0196, 0.1285, 0.7639], ["Ta", 0.2712, 0.5311, 0.7895], ["O", 0.8068, 0.1484, 0.7964], ["O", 0.3562, 0.8658, 0.92], ["O", 0.8535, 0.7038, 0.6031], ["O", 0.3841, 0.8669, 0.6491], ["O", 0.6519, 0.5056, 0.7643], ["O", 0.2445, 0.6779, 0.8032], ["O", 0.5137, 0.5091, 0.9665], ["O", 0.3392, 0.6743, 0.9668], ["Ta", 0.4429, 0.8252, 0.7288], ["N", 0.652, 0.8298, 0.9645], ["O", 0.5253, 0.4999, 0.6034], ["O", 0.059, 0.9806, 0.8735], ["O", 0.0976, 0.3385, 0.8042], ["O", 0.8439, 0.1894, 0.7337], ["O", 0.3566, 0.573, 0.6462], ["O", 0.801, 0.8124, 0.9206], ["O", 0.3628, 0.1615, 0.9669], ["O", 0.8042, 0.6583, 0.9656], ["O", 0.6413, 0.9629, 0.9174], ["Sc", 0.1409, 0.1932, 0.8964], ["O", 0.8545, 0.3421, 0.9189], ["O", 0.6071, 0.8365, 0.8193], ["Ta", 0.2776, 0.8731, 0.7916], ["Ta", 0.0476, 0.1832, 0.6341], ["O", 0.842, 0.1597, 0.9649], ["O", 0.8719, 0.6984, 0.6558], ["O", 0.1459, 0.4374, 0.7583], ["O", 0.1391, 0.1071, 0.8182], ["Sc", 0.7553, 0.5431, 0.687], ["Ta", 0.4821, 0.7862, 0.6303], ["O", 0.6608, 0.4822, 0.9181], ["O", 0.7871, 0.4228, 0.6538], ["O", 0.2243, 0.0766, 0.9186]]}, "definitions": "The barrier for holes is the channel's valence edge less the insulator's, and that for electrons is the insulator's conduction edge less the channel's. By our own rule, the glass's valence edge passes over one filled level for every 20 anions, which in oxides usually puts it 0.2 to 0.7 eV under the highest, and with nitrogen can put it further. Its conduction edge passes over up to as many empty levels that are spread over fewer than ten atoms.", "run_times": ["r²SCAN and HSE06 on the channel's crystal (8 atoms): 8 s on 16 vCPUs (Intel Xeon).", "melt, quench and vibrations of the glass with PET-MAD, 6 runs (99 atoms): 688 to 2,111 s each on 4 vCPUs (AMD EPYC, Intel Xeon).", "r²SCAN relaxation of the glass in the DFT code, 6 runs (99 atoms): 263 to 852 s each on 16 vCPUs (Intel Xeon).", "levels of the glass in the DFT code, once with HSE06 and twice with dielectric-dependent PBE0, 6 runs (99 atoms): 327 to 573 s each on 16 vCPUs (Intel Xeon).", "melt and quench of the insulator on the channel with PET-MAD, 10 runs (275 atoms): 857 to 1,807 s each on 16 vCPUs (AMD EPYC, Intel Xeon).", "r²SCAN relaxation of the stack in the DFT code, 10 runs (371 atoms): 196 to 409 s each on 16 vCPUs (Intel Xeon)."]}